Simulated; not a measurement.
{"series": "A metal's adatom takes a ligand from the terrace and desorbs (the metal and its face: Pt on Pt(111); the element that it takes: Cl; the atoms of that element that it already has: 2; its other ligands, which are O atoms: 0)", "what_changes": "the atoms of that element on the cell's terrace", "about": "These values are gathered from the members' own records, and the series may have further members that aren't given here. A pair of members is compared in the methods that have both. The methods disagree on it if two put it in opposite orders, each by more than any stated margin, and it's otherwise too close to tell if one is within that margin. Signs are counted likewise. A percentage is null where the mean size is within the margin. Agreement between methods doesn't show that they're right.", "quantities": [{"quantity": "the barrier to the ligand's uptake, from the lowest earlier minimum, in eV", "methods_and_checks": ["Plane-wave PAW DFT on slabs in the DFT code, with no zero-point terms. A learned potential proposed the structures, r²SCAN+rVV10 converged them, and any other method is a single point on those. This sort of step hasn't been checked against measurements. In a related check of 14 measured bonds of H, O, Cl and I atoms to metals, r²SCAN+rVV10 overbound by a mean 12% (28% in the four with a halogen), where RPBE erred by 5%. RPBE has no dispersion term, so can put a state that dispersion binds, as it does a large adsorbed molecule, far too high. The methods' agreement is therefore also counted without it. Each member's path starts from just one arrangement. So a difference of several tenths of an eV, or as much as a barrier itself, may only reflect the side from which the ligand comes, or a missed path."], "members": [{"member": "1", "note": "Its own record lists a doubt. Its saddle is very loose, or another motion's. The barrier's saddle is that of the approach across the terrace, with the new bond's atoms still 3.4 Å apart. Its path ends 0.17 eV above the lowest adsorbed product found.", "r²SCAN+rVV10": 0.54, "rev-vdW-DF2": 0.41, "RPBE": 0.33}, {"member": "4", "note": "Its own record lists a doubt. Its saddle is very loose, or another motion's. Its path ends 0.34 eV above the lowest adsorbed product found.", "r²SCAN+rVV10": 0.44, "rev-vdW-DF2": 0.37, "RPBE": 0.39}, {"member": "6", "note": "Its own record lists a doubt. Its path ends 0.21 eV above the lowest adsorbed product found.", "r²SCAN+rVV10": 0.49, "rev-vdW-DF2": 0.42, "RPBE": 0.43}], "agreement": {"margin": 0.03, "all methods but RPBE": {"on_each_member's_sign": {"agree": 3, "disagree": 0}, "on_each_pair's_order": {"agree": 2, "disagree": 0, "too_close_to_tell": 1}}, "all methods": {"on_each_member's_sign": {"agree": 3, "disagree": 0}, "on_each_pair's_order": {"agree": 1, "disagree": 2}}, "rev-vdW-DF2 against r²SCAN+rVV10": {"on_each_member's_sign": {"agree": 3, "disagree": 0}, "on_each_pair's_order": {"agree": 2, "disagree": 0, "too_close_to_tell": 1}, "mean_difference": -0.09, "mean_absolute_difference_as_percent_of_the_mean_size": 18.4, "mean_absolute_difference_in_changes_between_members_as_percent_of_their_mean_size": 60.0}, "RPBE against r²SCAN+rVV10": {"on_each_member's_sign": {"agree": 3, "disagree": 0}, "on_each_pair's_order": {"agree": 1, "disagree": 2}, "mean_difference": -0.107, "mean_absolute_difference_as_percent_of_the_mean_size": 21.8, "mean_absolute_difference_in_changes_between_members_as_percent_of_their_mean_size": 160.0}}}, {"quantity": "the reaction energy of the ligand's uptake, to the lowest adsorbed product found, in eV", "methods_and_checks": ["Plane-wave PAW DFT on slabs in the DFT code, with no zero-point terms. A learned potential proposed the structures, r²SCAN+rVV10 converged them, and any other method is a single point on those. This sort of step hasn't been checked against measurements. In a related check of 14 measured bonds of H, O, Cl and I atoms to metals, r²SCAN+rVV10 overbound by a mean 12% (28% in the four with a halogen), where RPBE erred by 5%. RPBE has no dispersion term, so can put a state that dispersion binds, as it does a large adsorbed molecule, far too high. The methods' agreement is therefore also counted without it."], "members": [{"member": "1", "note": "Its own record lists a doubt.", "r²SCAN+rVV10": 0.12, "rev-vdW-DF2": -0.02, "RPBE": -0.39}, {"member": "4", "note": "Its own record lists a doubt.", "r²SCAN+rVV10": -0.15, "rev-vdW-DF2": -0.21, "RPBE": -0.53}, {"member": "6", "note": "Its own record lists a doubt.", "r²SCAN+rVV10": -0.23, "rev-vdW-DF2": -0.26, "RPBE": -0.54}], "agreement": {"margin": 0.03, "all methods but RPBE": {"on_each_member's_sign": {"agree": 2, "disagree": 0, "too_close_to_tell": 1}, "on_each_pair's_order": {"agree": 3, "disagree": 0}}, "all methods": {"on_each_member's_sign": {"agree": 2, "disagree": 1}, "on_each_pair's_order": {"agree": 2, "disagree": 0, "too_close_to_tell": 1}}, "rev-vdW-DF2 against r²SCAN+rVV10": {"on_each_member's_sign": {"agree": 2, "disagree": 0, "too_close_to_tell": 1}, "on_each_pair's_order": {"agree": 3, "disagree": 0}, "mean_difference": -0.0767, "mean_absolute_difference_as_percent_of_the_mean_size": 46.0, "mean_absolute_difference_in_changes_between_members_as_percent_of_their_mean_size": 31.4}, "RPBE against r²SCAN+rVV10": {"on_each_member's_sign": {"agree": 2, "disagree": 1}, "on_each_pair's_order": {"agree": 2, "disagree": 0, "too_close_to_tell": 1}, "mean_difference": -0.4, "mean_absolute_difference_as_percent_of_the_mean_size": 240.0, "mean_absolute_difference_in_changes_between_members_as_percent_of_their_mean_size": 57.1}}}, {"quantity": "the desorption energy of the lowest adsorbed product found, in eV", "methods_and_checks": ["Plane-wave PAW DFT on slabs in the DFT code, with no zero-point terms. A learned potential proposed the structures, r²SCAN+rVV10 converged them, and any other method is a single point on those. This sort of step hasn't been checked against measurements. In a related check of 14 measured bonds of H, O, Cl and I atoms to metals, r²SCAN+rVV10 overbound by a mean 12% (28% in the four with a halogen), where RPBE erred by 5%. RPBE has no dispersion term, so can put a state that dispersion binds, as it does a large adsorbed molecule, far too high. The methods' agreement is therefore also counted without it."], "members": [{"member": "1", "note": "Its own record lists a doubt.", "r²SCAN+rVV10": 4.33, "rev-vdW-DF2": 3.78, "RPBE": 2.27}, {"member": "4", "note": "Its own record lists a doubt.", "r²SCAN+rVV10": 4.28, "rev-vdW-DF2": 3.79, "RPBE": 2.23}, {"member": "6", "note": "Its own record lists a doubt.", "r²SCAN+rVV10": 4.23, "rev-vdW-DF2": 3.74, "RPBE": 1.99}], "agreement": {"margin": 0.03, "all methods but RPBE": {"on_each_member's_sign": {"agree": 3, "disagree": 0}, "on_each_pair's_order": {"agree": 2, "disagree": 0, "too_close_to_tell": 1}}, "all methods": {"on_each_member's_sign": {"agree": 3, "disagree": 0}, "on_each_pair's_order": {"agree": 2, "disagree": 0, "too_close_to_tell": 1}}, "rev-vdW-DF2 against r²SCAN+rVV10": {"on_each_member's_sign": {"agree": 3, "disagree": 0}, "on_each_pair's_order": {"agree": 2, "disagree": 0, "too_close_to_tell": 1}, "mean_difference": -0.51, "mean_absolute_difference_as_percent_of_the_mean_size": 11.9, "mean_absolute_difference_in_changes_between_members_as_percent_of_their_mean_size": 60.0}, "RPBE against r²SCAN+rVV10": {"on_each_member's_sign": {"agree": 3, "disagree": 0}, "on_each_pair's_order": {"agree": 3, "disagree": 0}, "mean_difference": -2.12, "mean_absolute_difference_as_percent_of_the_mean_size": 49.5, "mean_absolute_difference_in_changes_between_members_as_percent_of_their_mean_size": 190.0}}}, {"quantity": "the reaction energy, to the product in the gas, in eV", "methods_and_checks": ["Plane-wave PAW DFT on slabs in the DFT code, with no zero-point terms. A learned potential proposed the structures, r²SCAN+rVV10 converged them, and any other method is a single point on those. This sort of step hasn't been checked against measurements. In a related check of 14 measured bonds of H, O, Cl and I atoms to metals, r²SCAN+rVV10 overbound by a mean 12% (28% in the four with a halogen), where RPBE erred by 5%. RPBE has no dispersion term, so can put a state that dispersion binds, as it does a large adsorbed molecule, far too high. The methods' agreement is therefore also counted without it."], "members": [{"member": "1", "note": "Its own record lists a doubt.", "r²SCAN+rVV10": 4.45, "rev-vdW-DF2": 3.76, "RPBE": 1.88}, {"member": "4", "note": "Its own record lists a doubt.", "r²SCAN+rVV10": 4.13, "rev-vdW-DF2": 3.58, "RPBE": 1.7}, {"member": "6", "note": "Its own record lists a doubt.", "r²SCAN+rVV10": 4.0, "rev-vdW-DF2": 3.48, "RPBE": 1.45}], "agreement": {"margin": 0.03, "all methods but RPBE": {"on_each_member's_sign": {"agree": 3, "disagree": 0}, "on_each_pair's_order": {"agree": 3, "disagree": 0}}, "all methods": {"on_each_member's_sign": {"agree": 3, "disagree": 0}, "on_each_pair's_order": {"agree": 3, "disagree": 0}}, "rev-vdW-DF2 against r²SCAN+rVV10": {"on_each_member's_sign": {"agree": 3, "disagree": 0}, "on_each_pair's_order": {"agree": 3, "disagree": 0}, "mean_difference": -0.587, "mean_absolute_difference_as_percent_of_the_mean_size": 14.0, "mean_absolute_difference_in_changes_between_members_as_percent_of_their_mean_size": 37.8}, "RPBE against r²SCAN+rVV10": {"on_each_member's_sign": {"agree": 3, "disagree": 0}, "on_each_pair's_order": {"agree": 3, "disagree": 0}, "mean_difference": -2.52, "mean_absolute_difference_as_percent_of_the_mean_size": 60.0, "mean_absolute_difference_in_changes_between_members_as_percent_of_their_mean_size": 31.1}}}]}